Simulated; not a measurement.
{"material": "amorphous SiO₂/largely crystalline HfO₂ with an oxide layer of 50% Ca and 50% Pr", "family": "dipole layers between amorphous silica and largely crystalline hafnia", "design": {"dopant": "Pr", "codopant": "Ca", "share": 50}, "added_cations_1e14_per_cm2": {"Ca": 3.63, "Pr": 3.63}, "method": "Learned potentials made this structure. NEP89 quenched the two films, and PET-MAD relaxed them, and then, with every mass set to 25 u, melted the middle of the stack at 5000 K, held it at 3200 K for 4.5 ps, cooled it to 1400 K in 9 ps and then to 100 K, and relaxed it. r²SCAN in our DFT code at 500 eV (PAW, Γ point, dipole correction) then relaxed it for up to 12 steps, towards 0.12 eV/Å. Atoms tagged 0 stayed where the potentials put them, and those tagged 2 moved as one body. The undoped stacks' and crystalline oxides' values were calculated beforehand in our DFT code, with the same PAW files. A threshold shift is the vacuum step of a blank, which is the same stack with a layer of HfO₂, less this stack's. The learned potential is poor for open 4f shells, so it melted La in place of Pr, and only the DFT relaxation tells the two apart. There Pr is trivalent, with its 4f electrons held in the core, so their levels are left out of the gap.", "check_against_measurements": "This method missed its check: for six elements, differences between mean shifts were 0.32 V off, where 0.25 was allowed and predicting no change gives 0.44. That supports a large change's direction, and not its size. The other quantities are unchecked. No measured shift was compared for Ca. No measured shift was compared for Pr.", "limits": "There is no silicon channel, gate metal or fixed charge, and the layer was put at the interface by hand. The potentials have no explicit long-range electrostatics. PET-MAD's energies favour large dipoles more than r²SCAN's do, so it probably exaggerates differences between layers. The slab's free faces can set its gap. The melt's height is fixed by an assumed volume for each oxide, which the added thickness mostly repeats.", "note": "This is one small glass. Its step scatters from glass to glass by 0.6 to 1.2 V, depending on the layer, so only the mean of many is a prediction. A state's shares are as our DFT code divides it among the atoms, and another division would give other shares.", "caution": "Some of these results are doubtful; see the notes after them.", "zero_of_the_shifts": "The blank only adds HfO₂ to HfO₂, which should shift nothing, yet its vacuum step lies 0.26 ± 0.05 V from that of the stack with no layer, for an unknown cause. So the zero of these shifts is unsure by about that much, and those from the blank were mostly more negative than the measured ones.", "threshold_shift_of_all_cells_V": {"mean": -0.807, "standard_error": 0.086, "cells": 125, "mean_from_the_stack_with_no_layer": -0.549}, "r2SCAN": {"vacuum_step_hafnia_less_silica_eV": -1.224, "slab_gap_eV": 4.221, "highest_filled_state_shares": {"Si": 0.02, "O": 0.94, "Hf": 0.02, "Ca": 0.01, "Pr": 0.01}, "lowest_empty_state_shares": {"Si": 0.0, "O": 0.41, "Hf": 0.58, "Ca": 0.01, "Pr": 0.01}, "threshold_shift_V": -0.024, "largest_force_left_eV_per_angstrom": 0.09, "dopants": {"Ca": {"effective_coordination_number": 4.44, "oxygen_bond_angstrom": 2.331, "share_of_its_oxygens_on_Si": 0.71, "share_of_its_oxygens_on_Hf": 0.29}, "Pr": {"effective_coordination_number": 5.95, "oxygen_bond_angstrom": 2.441, "share_of_its_oxygens_on_Si": 0.55, "share_of_its_oxygens_on_Hf": 0.5}}, "Si_O_Si_bridges": 41, "oxygens_on_one_Si": 14, "O_O_bonds": 0}, "structure_from_the_learned_potentials": {"cell_angstrom": [10.5, 10.5, 29.0], "elements": "Si O O O O O O Si O Si O O Si O Si Si O O O O O O O Si O Si Si Si O Si O O Si O Si O O O Si Si O O O O O O Si Si O O O O O O Si Si O O O O O Si Si O O O O Si O Si O Si Hf O O Hf O O Hf Hf Hf O O Hf O O Hf O O O O O O Hf Hf O O Hf O O O O O O O O Hf O O Hf O O Hf Hf O O Hf O O O O O O Hf O Hf O O O Hf O O O Hf Hf Hf Hf O O O O O Hf Hf O O Ca O O O O O O Pr Pr Ca O O Pr Ca Ca Pr", "tags": "111010101010111010011001010101100011111010010110000111001101001101000001211112221112221121212212111211121112221221221211222121111212212121212222111111111111111111", "positions_angstrom": [[5.802, 5.165, 11.882], [1.308, 0.852, 11.668], [10.024, 6.904, 11.856], [4.388, 4.452, 6.118], [6.923, 5.467, 12.96], [7.135, 4.186, 6.051], [2.332, 3.361, 11.592], [8.097, 5.47, 6.426], [2.934, 2.467, 14.447], [2.338, 1.19, 5.862], [6.379, 1.488, 9.851], [5.652, 2.505, 7.495], [4.982, 6.996, 9.556], [8.179, 6.39, 10.073], [6.903, 2.668, 10.86], [0.326, 8.301, 8.487], [8.192, 8.67, 11.68], [5.387, 7.601, 8.095], [7.51, 8.94, 7.029], [0.702, 0.083, 15.541], [1.269, 5.706, 13.593], [2.685, 3.723, 7.83], [7.8, 0.941, 7.619], [1.096, 3.977, 10.682], [9.202, 10.196, 5.473], [4.15, 1.524, 13.991], [0.176, 9.542, 5.805], [10.423, 5.565, 12.72], [9.549, 5.746, 5.725], [2.647, 1.706, 11.395], [10.375, 4.209, 11.76], [5.148, 8.707, 5.834], [6.307, 1.23, 8.267], [0.181, 9.492, 7.419], [2.192, 6.834, 10.089], [4.383, 5.804, 12.388], [9.659, 8.461, 9.587], [4.846, 7.993, 10.85], [7.409, 5.174, 9.235], [5.132, 10.328, 6.09], [5.711, 3.551, 11.599], [1.743, 5.409, 5.89], [5.978, 4.854, 8.332], [1.303, 5.485, 10.111], [0.517, 6.892, 7.697], [3.149, 1.692, 9.787], [3.985, 7.458, 12.179], [0.481, 6.482, 6.123], [0.49, 7.967, 5.337], [2.345, 2.781, 5.404], [3.814, 0.568, 5.544], [2.465, 7.32, 11.609], [3.535, 6.338, 9.327], [7.876, 2.023, 11.959], [2.765, 4.144, 6.26], [6.256, 7.944, 6.765], [7.72, 3.779, 10.007], [9.306, 9.558, 13.954], [8.501, 5.274, 8.002], [5.664, 2.101, 14.394], [6.557, 0.323, 5.427], [7.849, 10.387, 6.358], [9.683, 0.229, 15.027], [1.67, 8.205, 9.389], [1.267, 0.123, 5.233], [0.931, 2.91, 9.452], [5.297, 0.058, 7.716], [2.272, 2.344, 8.575], [1.971, 1.234, 7.446], [5.749, 4.013, 6.941], [7.004, 6.656, 6.146], [8.945, 7.586, 10.784], [9.994, 2.224, 23.332], [1.911, 0.534, 20.181], [7.102, 3.888, 20.064], [0.306, 5.785, 19.726], [9.606, 9.189, 18.085], [3.596, 3.972, 23.759], [2.153, 7.471, 22.237], [4.744, 5.721, 23.325], [2.918, 4.265, 18.224], [7.056, 9.381, 17.94], [8.694, 7.366, 16.103], [9.992, 5.723, 23.341], [5.994, 5.722, 21.74], [6.036, 0.47, 23.706], [0.613, 2.237, 19.611], [1.894, 4.016, 20.035], [8.844, 7.474, 23.767], [5.951, 5.849, 10.356], [8.847, 0.48, 23.767], [2.186, 2.179, 18.169], [8.845, 3.972, 23.762], [4.742, 9.218, 23.331], [0.425, 9.197, 19.669], [0.743, 9.216, 21.755], [4.335, 9.01, 18.384], [8.539, 3.913, 18.078], [7.286, 2.172, 17.999], [0.787, 3.974, 23.705], [9.703, 7.494, 19.874], [9.859, 3.93, 19.718], [9.93, 2.118, 17.928], [3.271, 9.22, 21.943], [1.849, 7.546, 20.056], [1.828, 9.445, 18.189], [2.796, 7.591, 18.085], [8.523, 2.224, 21.943], [0.787, 0.473, 23.705], [7.409, 7.473, 22.234], [9.929, 0.508, 19.885], [3.595, 7.471, 23.758], [9.994, 9.222, 23.342], [5.867, 5.504, 19.516], [8.522, 9.225, 21.956], [3.268, 5.721, 21.942], [8.649, 0.489, 18.282], [0.75, 2.222, 21.75], [4.82, 1.341, 17.757], [4.677, 3.728, 19.204], [0.742, 5.726, 21.754], [3.274, 2.22, 21.949], [6.036, 3.978, 23.706], [5.878, 2.132, 19.519], [3.596, 0.469, 23.762], [5.917, 9.338, 19.62], [9.014, 3.943, 16.154], [2.213, 7.502, 16.222], [4.076, 0.157, 14.903], [7.41, 0.474, 22.239], [6.756, 7.454, 19.899], [8.521, 5.724, 21.952], [6.035, 7.468, 23.701], [8.366, 7.506, 18.014], [7.407, 3.974, 22.234], [3.239, 0.384, 18.659], [4.742, 2.221, 23.338], [1.586, 5.852, 18.194], [5.996, 2.228, 21.755], [9.322, 5.435, 13.9], [0.786, 7.473, 23.715], [5.996, 9.217, 21.748], [2.158, 3.971, 22.233], [2.159, 0.47, 22.235], [3.9, 1.285, 12.364], [8.497, 0.417, 16.152], [3.081, 4.593, 14.023], [2.274, 4.293, 16.32], [4.654, 0.487, 20.102], [4.165, 6.073, 18.486], [7.098, 5.553, 17.998], [4.098, 8.206, 13.536], [9.58, 5.792, 18.046], [7.992, 3.413, 14.097], [6.033, 0.402, 16.119], [2.407, 9.151, 14.694], [9.604, 1.618, 14.103], [7.237, 0.445, 20.009], [9.536, 0.315, 11.976], [1.221, 2.238, 15.968], [8.153, 7.51, 13.799], [0.265, 5.933, 15.948]]}, "structure_after_r2SCAN": {"cell_angstrom": [10.5, 10.5, 29.0], "elements": "Si O O O O O O Si O Si O O Si O Si Si O O O O O O O Si O Si Si Si O Si O O Si O Si O O O Si Si O O O O O O Si Si O O O O O O Si Si O O O O O Si Si O O O O Si O Si O Si Hf O O Hf O O Hf Hf Hf O O Hf O O Hf O O O O O O Hf Hf O O Hf O O O O O O O O Hf O O Hf O O Hf Hf O O Hf O O O O O O Hf O Hf O O O Hf O O O Hf Hf Hf Hf O O O O O Hf Hf O O Ca O O O O O O Pr Pr Ca O O Pr Ca Ca Pr", "tags": "111010101010111010011001010101100011111010010110000111001101001101000001211112221112221121212212111211121112221221221211222121111212212121212222111111111111111111", "positions_angstrom": [[5.699, 5.128, 11.834], [1.267, 0.842, 11.621], [9.991, 6.942, 11.763], [4.388, 4.452, 6.118], [6.798, 5.392, 12.942], [7.135, 4.186, 6.051], [2.277, 3.362, 11.55], [8.097, 5.47, 6.426], [2.896, 2.586, 14.325], [2.338, 1.19, 5.862], [6.364, 1.464, 9.847], [5.652, 2.505, 7.495], [4.975, 7.027, 9.563], [8.11, 6.424, 10.047], [6.851, 2.672, 10.83], [0.326, 8.301, 8.487], [8.135, 8.717, 11.597], [5.387, 7.601, 8.095], [7.51, 8.94, 7.029], [0.614, 0.109, 15.49], [1.172, 5.725, 13.516], [2.685, 3.723, 7.83], [7.8, 0.941, 7.619], [1.067, 3.996, 10.636], [9.202, 10.196, 5.473], [4.086, 1.606, 13.9], [0.176, 9.542, 5.805], [10.347, 5.587, 12.62], [9.549, 5.746, 5.725], [2.594, 1.716, 11.358], [10.308, 4.232, 11.666], [5.148, 8.707, 5.834], [6.307, 1.23, 8.267], [0.181, 9.492, 7.419], [2.178, 6.879, 10.115], [4.299, 5.806, 12.33], [9.612, 8.476, 9.523], [4.859, 8.023, 10.862], [7.394, 5.179, 9.224], [5.132, 10.328, 6.09], [5.613, 3.526, 11.509], [1.743, 5.409, 5.89], [5.978, 4.854, 8.332], [1.311, 5.519, 10.123], [0.517, 6.892, 7.697], [3.137, 1.688, 9.773], [3.984, 7.479, 12.174], [0.481, 6.482, 6.123], [0.49, 7.967, 5.337], [2.345, 2.781, 5.404], [3.814, 0.568, 5.544], [2.454, 7.411, 11.622], [3.515, 6.408, 9.334], [7.815, 2.033, 11.939], [2.765, 4.144, 6.26], [6.256, 7.944, 6.765], [7.693, 3.785, 10.005], [9.313, 9.55, 13.84], [8.501, 5.274, 8.002], [5.614, 2.157, 14.301], [6.557, 0.323, 5.427], [7.849, 10.387, 6.358], [9.612, 0.232, 14.919], [1.64, 8.242, 9.412], [1.267, 0.123, 5.233], [0.91, 2.931, 9.403], [5.297, 0.058, 7.716], [2.272, 2.344, 8.575], [1.971, 1.234, 7.446], [5.749, 4.013, 6.941], [7.004, 6.656, 6.146], [8.896, 7.625, 10.723], [9.754, 2.242, 23.127], [1.69, 0.547, 19.972], [6.886, 3.904, 19.851], [0.084, 5.813, 19.533], [9.385, 9.211, 17.906], [3.356, 3.991, 23.554], [1.913, 7.49, 22.032], [4.504, 5.739, 23.12], [2.706, 4.295, 18.066], [6.833, 9.412, 17.738], [8.511, 7.395, 15.939], [9.752, 5.742, 23.136], [5.754, 5.74, 21.535], [5.796, 0.489, 23.501], [0.401, 2.25, 19.409], [1.67, 4.047, 19.848], [8.604, 7.493, 23.562], [5.903, 5.848, 10.346], [8.607, 0.498, 23.562], [1.974, 2.213, 17.978], [8.605, 3.99, 23.557], [4.503, 9.237, 23.126], [0.21, 9.217, 19.472], [0.503, 9.235, 21.55], [4.117, 9.025, 18.183], [8.35, 3.93, 17.899], [7.069, 2.185, 17.774], [0.547, 3.993, 23.5], [9.48, 7.521, 19.692], [9.646, 3.946, 19.53], [9.705, 2.131, 17.763], [3.031, 9.238, 21.738], [1.63, 7.558, 19.862], [1.612, 9.444, 18.0], [2.587, 7.607, 17.881], [8.283, 2.243, 21.738], [0.547, 0.492, 23.5], [7.169, 7.492, 22.028], [9.711, 0.523, 19.705], [3.356, 7.49, 23.553], [9.754, 9.241, 23.137], [5.654, 5.521, 19.303], [8.282, 9.244, 21.751], [3.028, 5.74, 21.737], [8.448, 0.508, 18.109], [0.51, 2.241, 21.545], [4.607, 1.383, 17.6], [4.463, 3.759, 19.02], [0.502, 5.744, 21.548], [3.034, 2.239, 21.744], [5.797, 3.996, 23.5], [5.657, 2.152, 19.312], [3.356, 0.488, 23.556], [5.688, 9.362, 19.412], [8.934, 3.961, 16.007], [2.026, 7.515, 16.017], [3.955, 0.229, 14.786], [7.17, 0.493, 22.034], [6.537, 7.474, 19.684], [8.281, 5.743, 21.747], [5.796, 7.486, 23.496], [8.151, 7.526, 17.84], [7.167, 3.993, 22.028], [3.015, 0.399, 18.458], [4.502, 2.24, 23.133], [1.361, 5.884, 18.0], [5.756, 2.246, 21.55], [9.211, 5.468, 13.762], [0.546, 7.492, 23.51], [5.757, 9.236, 21.543], [1.918, 3.99, 22.028], [1.919, 0.489, 22.029], [3.862, 1.299, 12.295], [8.35, 0.42, 15.962], [3.027, 4.743, 14.066], [2.079, 4.344, 16.165], [4.42, 0.503, 19.908], [3.953, 6.092, 18.286], [6.869, 5.554, 17.779], [4.124, 8.18, 13.556], [9.345, 5.817, 17.882], [7.898, 3.42, 13.984], [5.899, 0.457, 16.006], [2.299, 9.188, 14.526], [9.59, 1.629, 14.003], [7.01, 0.469, 19.804], [9.485, 0.334, 11.898], [1.068, 2.308, 15.706], [8.036, 7.53, 13.69], [0.08, 5.951, 15.797]]}, "notes_on_the_results": {"known_limit": "Where our DFT code holds a lanthanide's 4f shell in the core, it uses pslibrary's PAW files with an added f projector. That projector was set by agreement with VASP, so a repeat in VASP isn't wholly independent. "}, "run_times": ["melt and quench of 2 cells with the learned potential PET-MAD, 64 runs (162 atoms): 2,072 to 5,404 s each on 4 vCPUs (AMD EPYC, Intel Xeon).", "r²SCAN relaxation in our DFT code, 126 runs (162 atoms): 146 to 1,388 s each on 16 vCPUs (AMD EPYC, Intel Xeon).", "HSE06 single point in our DFT code, 4 runs (162 atoms): 453 to 1,267 s each on 16 vCPUs (AMD EPYC, Intel Xeon)."]}